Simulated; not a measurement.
{"formula": "FePt3", "space_group": "Pm-3m", "property": "dilute substitutional solute", "of": {"solute": "Y"}, "method": {"name": "r²SCAN supercell, relaxed in a fixed cell and corrected for its strain", "program": "dft", "known_error": "In pure non-magnetic metals, plain r²SCAN missed 22 measured heats of solution by 0.13 eV on average and up to 0.5, 32 changes of volume by 0.6 Å³ and up to 3.8, with transition metals' the worst, and 18 bindings with a vacancy by 0.07 eV and up to 0.2, and all three heats at saturation were 0.3 to 0.7 eV too high; no compound was checked; no magnet was checked in this functional."}, "notes": ["One atom of Y took the place of one of Fe or Pt in an antiferromagnetic supercell of 64 atoms that repeats every 11.0 Å, and the atoms were relaxed in the fixed cell. Each of three unlike sites was calculated.", "The values leave out spin–orbit coupling.", "The remaining notes are on the crystal's structure and ground state.", "A non-collinear magnetic order, of which none was calculated, may be lower.", "r²SCAN can give a metal moments that are too large, or that the real one lacks, and can choose the wrong order."], "caution": "The crystal's structure or ground state is in some doubt; see the notes after the results.", "structure": {"cell": {"a": 3.884}, "sites": [["Fe", "1a", 0, 0, 0], ["Pt", "3c", 0, 0.5, 0.5]], "relaxed_in": "r²SCAN", "starting_structure": "a measured one from the Crystallography Open Database"}, "values": {"replaces": "Fe", "heat_of_solution_from_its_element_eV": -3.3, "chemical_potential_of_the_replaced_atom_for_that_heat_from_its_element_eV": -0.96, "heat_of_solution_at_saturation_eV": 0.69, "change_of_volume_Å3_per_solute_atom": 10.6}, "ground_state": {"method": "r²SCAN", "program": "dft", "energy_above_hull_meV_per_atom": 0, "magnetic_order": "antiferromagnetic"}, "notes_on_the_results": {"notes": ["Its heat of solution on Fe is −3.30 eV, counted from hcp Y (space group P6_3/mmc, ferromagnetic in r²SCAN, unlike the real metal; the moments lower that metal by about 40 meV per Y atom), so dissolving it gives off heat. That is for the growth of the host that favours the solute most, with a chemical potential, counted from the element at 0 K, of −0.96 eV for Fe, in equilibrium with solid FePt₅ from OQMD. The heat would be −1.23 eV on Pt and −1.09 eV on Pt, in the growth that favours each. So those differences needn't be site preferences. The Y prefers the site of Fe to that of Pt by 2.26 eV where the host is grown poorest in Fe, and the site of Fe to that of Pt by 1.49 eV where it is poorest in Pt. At saturation the heat on Fe is 0.69 eV, with chemical potentials, counted from the elements at 0 K, of −3.90 eV for Y and −0.87 eV for Fe, in equilibrium with solid YPt₃ from the Materials Project. The higher the heat at saturation, the less dissolves.", "With the Y on Fe, relaxing moves the nearest atoms: 12 Pt by 0.08 Å outwards. The Y stays on the site, and as nearest neighbours has 12 Pt at 2.82 Å. By the cell's stress and the host's bulk modulus, each atom of Y would swell the crystal by 10.6 Å³, or 73% of a mean atom's volume. For the fixed cell's strain, 0.06 eV has been taken off its energy there. For a large misfit, larger cells changed the heats by up to 0.2 eV in our three tests, and may change them by more. The Y itself has next to no moment. The cell has a net moment of 5.11 μB.", "On Pt the Y would change the volume by +9.6 Å³, and has 8 Pt at 2.76 Å and 4 Fe at 2.91 Å. On Pt it would change the volume by +10.0 Å³, and has 8 Pt at 2.76 Å and 4 Fe at 2.91 Å.", "No site between the atoms was calculated. Each cell was relaxed again after the Y had been pushed 0.3 Å off its place, so that no symmetry could hold it. That gained no more than 0.02 eV. A lower form may still have been missed. Zero-point motion and the entropy of vibrations are left out.", "The remaining notes are on the crystal's structure and ground state.", "Learned potentials relaxed some other structures of this formula and put them higher, and DFT didn't calculate them, so one may still be lower.", "In its magnetic order, a distortion strains the crystal by up to 0.8%, which is averaged out in the structure that is given."]}, "run_times": {"this_property": ["Choice of a supercell: 3 s on 16 vCPUs (AMD EPYC).", "r²SCAN single point (8 atoms, 1,152 k-points, spin-polarised): 12 s on 16 vCPUs (AMD EPYC).", "r²SCAN single point, 5 runs (spin-polarised): from 12 s (8 atoms, 1,152 k-points) to 4.7 min (64 atoms, 144 k-points) on 16 vCPUs (AMD EPYC), summing to 9.3 min.", "r²SCAN relaxation in a fixed cell, 9 runs (64 atoms, 16 k-points, spin-polarised): from 32 s (3 steps) to 3.1 min (5 steps) on 16 vCPUs (AMD EPYC), summing to 15 min.", "Together these used 6.4 vCPU-hours.", "Its runs, timed or not, include those on the perfect crystal, but not any shared ones behind its elements' energies and its competing phases."]}}